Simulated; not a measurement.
{"formula": "FeNi3Pd6", "space_group": "P2_1/m", "property": "electric field gradients and quadrupole couplings", "method": {"name": "r²SCAN", "program": "our DFT code", "known_error": "In our tests on 74 crystals, none a known magnet or with a U, 83 quadrupole couplings lay typically 10% from the measured ones, but small ones can be far off, and in four salts with nearly degenerate d orbitals Fe's Mössbauer splittings were mostly 1.6 to 3 times too large."}, "notes": ["The gradients are for atoms at rest. Vzz is the tensor's principal value of largest size. A coupling is the size of eQVzz/h, for the isotope's tabulated quadrupole moment Q (Stone, IAEA, INDC(NDS)-0833, 2021). A site's number counts its element's sites in the structure's order.", "The gradients are those of the magnetic state, whose order, uneven filling of the orbitals or slight distortion can give a site a gradient or an asymmetry that the structure's symmetry forbids. Where it makes a site's atoms differ, the largest is given. An NQR line leaves out the hyperfine field of that order, which would split it.", "The remaining notes are on the crystal's structure and ground state.", "r²SCAN puts the magnetic metals Cr, Fe and Co too low in energy beside many of their compounds, so one that has been made can seem unstable, most of all where that element is among its competing phases.", "r²SCAN can give a metal moments that are too large, or that the real one lacks, and can choose the wrong order."], "caution": "Some of these results are doubtful; see the notes after them.", "structure": {"cell": {"a": 8.272, "b": 3.853, "c": 8.527, "beta": 92.26}, "sites": [["Fe", "2e", 0.0569, 0.25, 0.3923], ["Ni", "2e", 0.2535, 0.25, 0.9992], ["Ni", "2e", 0.4484, 0.25, 0.6027], ["Ni", "2e", 0.652, 0.25, 0.1953], ["Pd", "2e", 0.1527, 0.25, 0.6961], ["Pd", "2e", 0.3633, 0.25, 0.3065], ["Pd", "2e", 0.5425, 0.25, 0.9011], ["Pd", "2e", 0.7445, 0.25, 0.4913], ["Pd", "2e", 0.8466, 0.25, 0.7956], ["Pd", "2e", 0.9447, 0.25, 0.0999]], "relaxed_in": "r²SCAN", "starting_structure": "a calculated one from the Alexandria database"}, "values": {"sites": {"Fe": {"Vzz_1e21_V_per_m2": -0.61, "asymmetry": 0.59}, "Ni1": {"Vzz_1e21_V_per_m2": 2.95, "asymmetry": 0.38, "Vzz_axis": "at 51° to its shortest bond (to Pd)", "isotope": "61Ni", "quadrupole_coupling_size_MHz": 11.6, "highest_NQR_line_MHz": 5.92}, "Ni2": {"Vzz_1e21_V_per_m2": 2.01, "asymmetry": 0.9, "Vzz_axis": "at 49° to its shortest bond (to Pd)", "isotope": "61Ni", "quadrupole_coupling_size_MHz": 7.86, "highest_NQR_line_MHz": 4.44}, "Ni3": {"Vzz_1e21_V_per_m2": -2.35, "asymmetry": 0.6, "Vzz_axis": "at 75° to its shortest bond (to Pd)", "isotope": "61Ni", "quadrupole_coupling_size_MHz": 9.21, "highest_NQR_line_MHz": 4.87}, "Pd1": {"Vzz_1e21_V_per_m2": 3.17, "asymmetry": 0.17, "isotope": "105Pd", "quadrupole_coupling_size_MHz": 50.5, "highest_NQR_line_MHz": 15.1}, "Pd2": {"Vzz_1e21_V_per_m2": -1.2, "asymmetry": 0.99, "isotope": "105Pd", "quadrupole_coupling_size_MHz": 19.1, "highest_NQR_line_MHz": 5.07}, "Pd3": {"Vzz_1e21_V_per_m2": 1.77, "asymmetry": 0.18, "isotope": "105Pd", "quadrupole_coupling_size_MHz": 28.2, "highest_NQR_line_MHz": 8.41}, "Pd4": {"Vzz_1e21_V_per_m2": 2.96, "asymmetry": 0.35, "isotope": "105Pd", "quadrupole_coupling_size_MHz": 47.2, "highest_NQR_line_MHz": 13.9}, "Pd5": {"Vzz_1e21_V_per_m2": -2.75, "asymmetry": 0.31, "isotope": "105Pd", "quadrupole_coupling_size_MHz": 43.9, "highest_NQR_line_MHz": 12.9}, "Pd6": {"Vzz_1e21_V_per_m2": 1.28, "asymmetry": 0.05, "isotope": "105Pd", "quadrupole_coupling_size_MHz": 20.4, "highest_NQR_line_MHz": 6.1}}}, "ground_state": {"method": "r²SCAN", "program": "our DFT code", "energy_above_hull_meV_per_atom": 64, "magnetic_order": "ferromagnetic"}, "notes_on_the_results": {"notes": ["By Löwdin's projections, Ni1's d orbitals hold 8.71 electrons, and dxy + dx²−y² − (dxz + dyz)/2 − dz² is +0.11, with z along the axis of Vzz; Ni2's d orbitals hold 8.73 electrons, and dxy + dx²−y² − (dxz + dyz)/2 − dz² is +0.09, with z along the axis of Vzz; Ni3's d orbitals hold 8.70 electrons, and dxy + dx²−y² − (dxz + dyz)/2 − dz² is −0.05, with z along the axis of Vzz. These counts move charge from anions to cations, so they compare only between sites with like neighbours, and to about 0.03 electron. A positive imbalance makes Vzz more positive, but uneven p orbitals, which aren't counted, often outweigh it.", "The gradient at Pd1, Pd2, Pd3, Pd4, Pd5 and Pd6 is what is left of large parts that cancel. In our repeats of gradients over 0.3 × 10²¹ V/m² that passed our other checks, our DFT code's and VASP's sizes differed by over a quarter at 3 of 36 sites of Pd and 12 of 55 of Pt.", "The gradient at Ni1, Ni2 and Ni3 is less sure than the known error says. In our repeats of gradients over 0.3 × 10²¹ V/m² that passed our other checks, our DFT code's and VASP's sizes differed by over a quarter at 17 of 48 sites of Ni and 12 of 44 of Ir, against 4% of all others.", "At Fe, Pd1, Pd2, Pd3, Pd4, Pd5 and Pd6, a coarser mesh of k-points may change the gradient by up to a quarter, or by 0.04 × 10²¹ V/m² where it is small.", "Where the asymmetry is near 1, Vzz's sign and axis say little."]}, "run_times": {"this_property": ["Our DFT code, r²SCAN single point with electric field gradients, 2 runs (20 atoms, spin-polarised): 5.7 min (330 k-points) and 13 min (720 k-points) on 16 vCPUs (Intel Xeon).", "Our DFT code, r²SCAN single point (20 atoms, 330 k-points, spin-polarised): 6.9 min on 16 vCPUs (Intel Xeon).", "Together these used 6.9 vCPU-hours."]}}